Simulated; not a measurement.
{"formula": "Tb(OH)2Cl", "space_group": "P2_1/m", "property": "refractive index and optical absorption", "method": {"name": "r²SCAN by independent particles, moved to HSE06's gap, without excitons, local fields, phonons or spin–orbit coupling", "program": "our DFT code"}, "notes": ["Local fields would lower the index and the absorption most for light polarised perpendicular to its layers. In our tests on four layered semiconductors, that index less the one within the layers was 0.2 to 0.6 too high, so a large birefringence may be half the real one, and a small one many times too small or of the wrong sign. The 4f electrons of Tb are held in the core, so every transition from or to them is missing, and the real crystal can absorb light below these onsets.", "The onsets share the error of HSE06's gap. In our tests on 19 crystals other than halides to which it gave over 6 eV, HSE06 missed the measured gap, mostly an edge of absorption, by 0.65 eV on average, and was usually too narrow.", "The remaining notes are on the crystal's structure and ground state.", "Tb is calculated as trivalent, with its 4f electrons held in the core, so their moment and levels are left out. Its PAW file is pslibrary's, regenerated with an added f projector that was set by agreement with VASP.", "Tb's filled 4f level can really lie above the anions' bands, and narrow the gap greatly.", "The gap in r²SCAN is usually too narrow, unless a real 4f level lies inside it."], "values": {"refractive_index_at_long_wavelengths": 1.8, "electronic_permittivity": 3.24, "refractive_index_at_589_nm": 1.82, "refractive_index_at_589_nm_by_polarisation": {"nearly perpendicular to the bc plane": 1.79, "along b": 1.84, "at 6° from c": 1.84}, "birefringence_at_long_wavelengths": 0.055, "birefringence_at_589_nm": 0.057, "abbe_number": 53, "onset_of_direct_absorption_at_1_per_μm_eV": 7.0, "onset_above_band_gap_eV": 0.78, "onset_of_direct_absorption_at_10_per_μm_eV": 7.3, "direct_absorption_at_589_nm_per_μm": 0, "efficiency_of_an_ideal_solar_cell_0.5_μm_thick_by_direct_absorption_percent": 0.0}, "structure": {"cell": {"a": 6.183, "b": 3.656, "c": 6.654, "beta": 108.07}, "sites": [["Tb", "2e", 0.2094, 0.25, 0.383], ["O", "2e", 0.0538, 0.25, 0.6611], ["O", "2e", 0.603, 0.25, 0.4117], ["H", "2e", 0.156, 0.25, 0.8045], ["H", "2e", 0.6209, 0.25, 0.2724], ["Cl", "2e", 0.7365, 0.25, 0.9309]], "relaxed_in": "r²SCAN", "starting_structure": "a measured one from the Crystallography Open Database"}, "ground_state": {"method": "r²SCAN", "program": "our DFT code", "energy_above_hull_meV_per_atom": 0, "magnetic_order_without_4f_moments": "none"}, "notes_on_the_results": {"notes": ["Every transition is moved up by 0.96 eV, which makes the least direct gap 6.22 eV, as in HSE06. That is also its band gap.", "The transition across r²SCAN's least direct gap, at Γ, is forbidden or nearly so: its Kane energy 2|p|²/m is under 0.01 eV. The first transition at that point whose mean Kane energy is 1 eV or more lies 0.77 eV higher.", "Direct absorption that is under 1 per μm, but can still matter in a thick piece, begins at the least direct gap of 6.22 eV.", "Some polarisation reaches 1 per μm at 6.95 eV, and at 7.16 eV all of them do, a spread of 0.20 eV. The first polarisation lies at 30° from a and the last nearly perpendicular to the ab plane, 68° apart.", "Up to 13 eV, the mean ε₂, smoothed, has a peak of 5.8 at 9.6 eV."], "on_the_method": {"known_error": "We have no test with 4f electrons held in the core, and in our tests on 54 other crystals with direct gaps over 1.2 eV, it missed the refractive index measured below the gap by 3% on average."}}, "run_times": {"this_property": ["Our DFT code, HSE06 single point with band energies (12 atoms, 45 k-points, bands at 3 k-points): 29 s on 16 vCPUs (AMD EPYC).", "Our DFT code, r²SCAN single point with independent-particle optics, 2 runs (12 atoms, 120 k-points): 14 s (1 k-point for the optics, 32 empty bands) and 2.0 min (43 empty bands) on 4 vCPUs (AMD EPYC).", "Together these used 17 vCPU-minutes."]}}